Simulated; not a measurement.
{"formula": "YCo3O6", "space_group": "C2/m", "property": "doping limits", "method": {"name": "r²SCAN supercells of the charged native defects, at one k-point, corrected for their size, and set against HSE06's band edges", "program": "VASP 6.6.1, with our DFT code for the band edges and the permittivity, and pydefect 0.10.1 for the correction", "known_error": "Where two crystals' limits differed by 0.75 eV or more, the one with the lower value had reached the higher measured carrier density in 26 of 26 p-type pairs, mostly against three oxides, and 36 of 47 n-type ones, and in wide gaps the limits can be too hopeful by 0.7 eV or more."}, "notes": ["A limit is the Fermi level at which the first of these native defects costs nothing, and says nothing of whether a dopant dissolves or is shallow.", "The remaining notes are on the crystal's structure and ground state.", "The gap in r²SCAN is typically 20 to 30% too narrow, by our tests."], "values": {"host_band_gap_eV": 4.17, "p_type_limit_above_valence_band_eV": 0.46, "n_type_limit_below_conduction_band_eV": 1.23, "growth_for_these_limits": "the one that needs the least gas", "are_only_lower_bounds": true}, "structure": {"cell": {"a": 4.881, "b": 8.448, "c": 5.452, "beta": 107.28}, "sites": [["Y", "2a", 0, 0, 0], ["Co", "2d", 0, 0.5, 0.5], ["Co", "4h", 0, 0.1682, 0.5], ["O", "4i", 0.2277, 0, 0.6907], ["O", "8j", 0.2319, 0.3345, 0.6928]], "relaxed_in": "r²SCAN", "starting_structure": "a guess, made by putting other elements into another crystal's structure, and relaxing or resizing it with learned potentials"}, "ground_state": {"method": "r²SCAN", "program": "our DFT code", "energy_above_hull_meV_per_atom": 5, "magnetic_order": "none"}, "notes_on_the_results": {"notes": ["The limits are from vacancies of Y, Co and O; interstitial Y, Co and O; the antisites O on Y, O on Co, Y on O and Co on O. Net charges are in brackets, with any spin. With its electrons paired, each is taken at its usual charges, or, if it has none, at growing charges of both signs, up to one that is too great for it, and beyond 4 only as far as its ions' full charges lead. Unpaired electrons are tried where one of those states has a level for them. A listed state needn't be the defect's stable one anywhere in the gap, and at a high charge may include carriers that the host traps beside it. High spins are tried on an added Co atom, but seldom on those around a defect. The supercell has 80 atoms, and its images lie 9.8 Å apart. There, at one mean-value k-point, away from Γ, VASP relaxed 121 defect structures with PBEsol, and then, with r²SCAN, each defect's best at each charge that it held. A relaxation stops, often at its first step in the second functional, once it is predicted to gain under 4 meV more in the first or 8 meV in the second, and that gain is counted. One that runs out of steps may have up to 50 meV left. The size correction (after Kumagai and Oba) uses a static permittivity of 11.2 to 11.6 by axis.", "Aligned by the mean electrostatic potential, HSE06's valence-band top lies 1.58 eV below r²SCAN's, and its conduction-band bottom 0.77 eV above r²SCAN's, whose gap is 1.82 eV with the supercell's settings. HSE06 may make the gap of a non-magnetic compound of Co far too wide, as it does that of pyrite, FeS₂, by over 1 eV, and the limits then too deep. The chemical potentials are bounded by the crystal's competing phases, calculated in our DFT code with r²SCAN at 0 K, and by O₂ at 1000 K and 1 bar, with free energies from CODATA and the NIST-JANAF tables. Any lower form of its own formula is ignored. These energies put the crystal 5 meV per atom above its competing phases of other formulas, which is within the functional's error, so it is taken as level with them, which narrows the chemical potentials' range or fixes them.", "p-type limit: 0.46 eV, counted from the valence-band top into the gap. With the Fermi level there, interstitial Co (2+, spin 3/2) costs nothing. This is with chemical potentials, counted from the elements at 0 K, of −8.58 eV for Y, −2.14 eV for Co and −0.78 eV for O, in equilibrium with solid Co₂O₃ (structure by analogy), solid YCoO₃ from the Materials Project and solid Co₃O₄ from the Materials Project. By these energies the crystal can't form from O₂ at 1000 K and 1 bar (−1.10 eV for O), so the growth that needs the least of that gas is taken, whether or not it is the best. For p-type doping it is usually the worst. The limit depends on how stable solid Co₂O₃ really is, for which only a predicted structure was used.", "In that growth, with the Fermi level at the valence-band top, the formation energies, in the order in which the donors would pin it, are −0.92 eV for interstitial Co (2+, spin 3/2), −1.18 eV for interstitial Y (3+), −1.12 eV for interstitial Co (3+), 1.80 eV for Co on O (3+), 2.18 eV for Y on O (3+), 2.24 eV for Co on O (2+, spin 3/2), 4.29 eV for Y on O (2+, spin 1/2), 4.26 eV for Co on O (+, spin 1), 5.67 eV for O on Y (+) and 6.92 eV for Y on O (+, spin 1). For interstitial Y (2+) there is only a rough estimate from PBEsol, by which it would pin the Fermi level later. Interstitial Co (2+, spin 3/2) has 6 O at 2.13 to 2.17 Å.", "n-type limit: 1.23 eV, counted from the conduction-band bottom into the gap. With the Fermi level there, the Y vacancy (3−) costs nothing. This is in the same growth. The limit depends on how stable solid Co₂O₃ really is, for which only a predicted structure was used.", "In that growth, with the Fermi level at the conduction-band bottom, the formation energies, in the order in which the acceptors would pin it, are −3.69 eV for the Y vacancy (3−), −2.17 eV for the Y vacancy (2−, spin 1/2), −3.02 eV for the Co vacancy (3−), −1.77 eV for the Co vacancy (2−, spin 1/2), −3.08 eV for O on Co (5−), −1.80 eV for O on Co (3−), −1.77 eV for O on Y (3−), −1.16 eV for interstitial O (2−), −2.23 eV for O on Co (4−, spin 1/2), −1.76 eV for O on Y (4−, spin 1/2), −0.47 eV for O on Co (2−, spin 1/2), −0.15 eV for O on Y (2−, spin 1/2), 0.66 eV for O on Y (5−), 4.20 eV for Co on O (4−, spin 5/2), 1.30 eV for O on Co (−, spin 1), 5.11 eV for Co on O (3−, spin 2), 1.83 eV for O on Y (−, spin 1), 5.18 eV for Co on O (2−, spin 5/2), 7.78 eV for Y on O (2−, spin 5/2), 5.97 eV for Co on O (−, spin 2) and 8.60 eV for Y on O (−, spin 2). Where a defect costs more at a greater charge, by these energies it never takes that charge with the Fermi level in the gap. Around the Y vacancy (3−), its 6 nearest O (at first 2.28 Å away) move about 0.05 Å outwards.", "The O vacancy (2+), the O vacancy (+), O on Y (3+), O on Y (2+), O on Co (+), Y on O (5+), Y on O (4+), Co on O (5+) and Co on O (4+) are left out, since each doesn't hold that charge here, and takes electrons from the valence band or from distant atoms. Y on O (3−) is left out, since it doesn't hold that charge here, and gives electrons to the conduction band or to distant atoms. Whether a defect holds a charge was tested only in PBEsol or r²SCAN, so a state that is left out might be held with the Fermi level between r²SCAN's band edge and HSE06's. The p-type limit lies beyond r²SCAN's own band edge, so such a state could pin the Fermi level sooner. Co on Y wasn't calculated, being neutral at the ions' usual charges. But such an added ion may take another charge, so a limit may be too hopeful. One of the runs for interstitial Co (3+) gave no usable energy, so a cheaper form may have been missed. A hole or an electron in a wide orbital that is made of a band's own states is taken to move with that band's edge from r²SCAN to HSE06. The formation energies above include that change, which is 1.54 eV for O on Y (5−)."]}, "run_times": {"this_property": ["Our DFT code, r²SCAN single point (10 atoms, 100 k-points): 6 s on 4 vCPUs (Intel Xeon).", "Our DFT code, HSE06 single point with band energies (10 atoms, 100 k-points, bands at 9 k-points): 79 s on 16 vCPUs (Intel Xeon).", "Our DFT code, r²SCAN single point with band energies (10 atoms, 180 k-points, bands at 4 k-points): 9 s on 4 vCPUs (Intel Xeon).", "Our DFT code, r²SCAN DFPT Γ-point phonons, permittivity and Born charges with their ground state (10 atoms, 180 k-points, further k-points of its own for the field's response): 33 s on 16 vCPUs (Intel Xeon).", "pydefect, finite-size charge corrections, 170 runs: 1 to 3 s each on 4 vCPUs, summing to 6.4 min.", "Its runs, timed or not, include those on the perfect crystal, and any on an element, but not those behind its hull of competing phases."]}}